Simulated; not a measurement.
{"formula": "YbIn2P2", "space_group": "R-3m", "property": "orbital make-up of the electronic states", "method": {"name": "r²SCAN, with Löwdin's projections of the states", "program": "our DFT code", "known_error": "In our tests on 61 crystals, our DFT code and VASP agreed within 0.05 eV on a centre and 1 point on a share nine times in ten, but another choice of orbitals often changes a share by 10 to 60% of itself, and typically moves a centre by 0.1 eV, or by 0.3 for an early metal's d and 0.7 for a metal's p."}, "notes": ["Our DFT code projects the states on free atoms' orbitals, made orthogonal by Löwdin's method, and our own script averages over energy, so counts and shares are approximate.", "A shell's centre is the mean energy of the middle 80% of its filled states, over all its element's atoms, and its marks are the means around their 10% and 90% points. Its count includes its share of the bonds, so a formally empty shell has one too.", "Energies are from the Fermi level, and states are counted down to −12 eV, or −17 for Yb 5d, In 5s, In 5p and P 3p. A shell may have gaps between its marks, so its centre is a mean and needn't be a level. Weight in a distant band can pull a mark far out, and the centre too.", "Densities of states are of both spins, and are converged to about 5%, except beside narrow peaks and in dips. Those at the Fermi level are averaged over about 0.1 eV, so beside a steep edge they take in its tail.", "The rest of the states lies in shells that aren't named, such as most elements' outer s, or in no orbital, as between the atoms. Most metals' empty p shells aren't projected on, so their neighbours' counts and shares take in part of that weight.", "The d shell of Yb is wide enough to take in part of the neighbours' states, so its weight in the filled states and at the Fermi level can be too high.", "These states are calculated without spin–orbit coupling, which would split In 5p and Yb 4f.", "The remaining notes are on the crystal's structure and ground state.", "r²SCAN binds trivalent Yb too weakly, by about 0.6 eV for each Yb atom beyond its usual error, and divalent YbCl₂ by 0.4, in our tests against measurement."], "caution": "The crystal's structure or ground state is in some doubt; see the notes after the results.", "structure": {"cell": {"a": 4.044, "c": 25.73}, "sites": [["Yb", "3a", 0, 0, 0], ["In", "6c", 0, 0, 0.4457], ["P", "6c", 0, 0, 0.2674]], "relaxed_in": "r²SCAN", "starting_structure": "a calculated one from the Alexandria database"}, "values": {"filled_shells": {"Yb 5d": {"electrons_per_atom": 1.7, "centre_eV": null, "lower_mark_eV": null, "upper_mark_eV": -2.2}, "Yb 4f": {"electrons_per_atom": 13.8, "centre_eV": -0.34, "lower_mark_eV": -0.4, "upper_mark_eV": -0.3}, "In 5s": {"electrons_per_atom": 1.0, "centre_eV": -6.83, "lower_mark_eV": -11.4, "upper_mark_eV": -3.2}, "In 5p": {"electrons_per_atom": 1.7, "centre_eV": null, "lower_mark_eV": null, "upper_mark_eV": -2.3}, "P 3p": {"electrons_per_atom": 3.8, "centre_eV": -3.93, "lower_mark_eV": -6.8, "upper_mark_eV": -2.4}}, "states_at_the_fermi_level_per_eV_per_atom": 0.064, "mean_states_per_eV_per_atom_in_ranges_from_the_fermi_level": {"−1.5 to 0 eV": 1.88, "−0.3 to 0 eV": null, "0 to 0.3 eV": null, "0 to 1.5 eV": 0.56}, "shares_at_the_fermi_level_percent": {"Yb 4f": 55, "In 5s": 16, "P 3p": 15, "Yb 5d": 3, "In 5p": 2, "the rest": 9}, "states_at_the_fermi_level_per_eV_per_atom_of_its_element": {"Yb 5d": 0.01, "Yb 4f": 0.18, "In 5s": 0.025, "In 5p": 0.003, "P 3p": 0.024}}, "ground_state": {"method": "r²SCAN", "program": "our DFT code", "energy_above_hull_meV_per_atom": 0, "magnetic_order": "none"}, "notes_on_the_results": {"notes": ["Part of Yb 5d lies far down, among the s bands, which pull its lower mark down to −11.7 eV, and can pull its centre too, which comes out at −5.86 eV, so neither is given as a value.", "Part of In 5p lies far down, among the s bands, which pull its lower mark down to −11.6 eV, and can pull its centre too, which comes out at −4.98 eV, so neither is given as a value.", "No value is given for the mean density of states from −0.3 to 0 eV or from 0 to 0.3 eV, since the k-mesh may be too coarse for them.", "Within 1.5 eV of the Fermi level the density of states, per eV and atom and averaged over about 0.1 eV, is highest (13.08) at −0.35 eV. It stays above half of that from −0.42 to −0.23 eV. Unaveraged, it is under 0.002, as in a gap or a very light band, from about −1.12 to −0.47 eV.", "The remaining notes are on the crystal's structure and ground state.", "r²SCAN puts ytterbium's filled 4f states too high, which often closes a gap. In that functional the crystal's electrons nearly fill whole bands, so the real one may well be a semiconductor."]}, "run_times": {"this_property": ["Our DFT code, r²SCAN single point with density of states (5 atoms, 10×10×10 k-mesh, 19×19×19 k-mesh for the density of states): 28 s on 16 vCPUs (Intel Xeon)."]}}